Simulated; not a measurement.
{"formula": "Cr2GaC", "space_group": "P6_3/mmc", "property": "the elastic constants, and the bulk, shear and Young's moduli", "method": {"name": "small strains, starting from the crystal as relaxed in PBE", "program": "our DFT code", "run_in": "PBE", "as_run": ["Our DFT code strained the relaxed crystal, in PBE."], "in_general": "The cell is strained slightly along each independent direction, its atoms are relaxed, and the elastic constants are read from the stresses, in the ground state's own method and magnetic order. The moduli are Hill's means for a dense polycrystal at 0 K. They say how a perfect crystal gives at first, and nothing of when it yields or breaks. Our DFT code, VASP or ABINIT gives the forces and stresses, and our own scripts fit the constants to them. Outside our DFT code they also relax the atoms, and they correct VASP's stress for its cutoff."}, "notes": ["Our DFT code strained the relaxed crystal, in PBE."], "values": {"bulk_modulus_in_GPa": 168, "shear_modulus_in_GPa": 115, "Young's_modulus_in_GPa": 280}, "structure": {"cell": {"a": 2.877, "c": 12.523}, "sites": [["Cr", "4f", "1/3", "2/3", 0.5844], ["Ga", "2c", "1/3", "2/3", 0.25], ["C", "2a", 0, 0, 0]], "relaxed_in": "PBE", "starting_structure": "a calculated one from the Materials Project"}, "notes_on_the_results": {"notes": ["Elastic constants in GPa (atoms relaxed under strains of about 2%, x along a and y in the plane of a and b, averaged over magnetic domains): C₁₁ = 309, C₁₂ = 76.4, C₁₃ = 107, C₃₃ = 315, C₄₄ = 123.", "A polycrystal, by Hill's mean: bulk modulus 168 GPa, shear modulus 115 GPa, Young's modulus 280 GPa, Poisson's ratio 0.22."]}, "run_times": {"this_calculation": ["Our DFT code, PBE relaxation in a fixed cell for the elastic constants, 7 runs (16 atoms, 1,430 k-points, spin-polarised): from 1.7 min (3 steps) to 5.9 min (4 steps) on 16 vCPUs, summing to 20 min."]}}